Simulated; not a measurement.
{"formula": "NpSb2", "space_group": "Cmce", "property": "Mössbauer parameters", "of": {"nucleus": "121Sb"}, "method": {"name": "r²SCAN+rVV10", "program": "dft", "known_error": "In our tests its isomer shifts missed 16 measured ones by 0.5 mm/s on average, and its quadrupole couplings missed 83 measured ones of various elements, three of them Sb's, by 10% in the median."}, "notes": ["The parameters are for atoms at rest. Velocities are for the γ ray of 37.13 keV. The coupling is eQVzz, for the ground level's tabulated quadrupole moment Q of −543 mb (Stone, IAEA, INDC(NDS)-0833, 2021). A site's number counts its element's sites in the structure's order.", "The hyperfine field rests on the calculated magnetic order, leaves out its orbital and dipolar parts, and isn't given as a value. At Sb in Pd₂MnSb it was 15% too large (Phys. Rev. C 13, OSTI 7362589).", "The isomer shift is against InSb, from the density at the nucleus by a straight line that is fitted to the measured shifts of 16 sites. In our tests that line put InSb itself at +0.47 mm/s, and not at zero. How well it ranks similar crystals hasn't been tested.", "Spin–orbit coupling is left out, which can move the gradients at and beside Np and Sb. In our tests it moved some heavy elements' by next to nothing, and Bi's in Bi₂Se₃ by over half.", "The gradients are those of the magnetic state, whose order, uneven filling of the orbitals or slight distortion can give a site a gradient or an asymmetry that the structure's symmetry forbids.", "A range runs over a site's atoms, which the magnetic state makes differ.", "The remaining notes are on the crystal's structure and ground state.", "A partly filled 5f shell has several states in r²SCAN, and a calculation can end in one that is up to 0.1 eV per atom above the lowest, with another gap and another ranking of the magnetic orders. In our tests, r²SCAN's volumes for metals with moments on uranium, plutonium or americium ran from 6% too small to 15% too large.", "The ground state's moments on neptunium are the spins alone, without the orbital moments that spin–orbit coupling brings. The real moments on neptunium, and their order, may be quite different, and in many such metals they vanish.", "DFT can miss strong correlation in the 5f bands of neptunium, so the real states at the Fermi level may be quite different.", "r²SCAN+rVV10 can give a metal moments that are too large, or that the real one lacks, and can choose the wrong order."], "caution": "The crystal's structure or ground state is in some doubt; see the notes after the results.", "values": {"sites": {"Sb1": {"isomer_shift_mm_per_s": {"from": -0.99, "to": -0.89}, "quadrupole_coupling_mm_per_s": {"from": 16.35, "to": 16.94}, "Vzz_1e21_V_per_m2": {"from": -38.6, "to": -37.3}, "asymmetry": 0.01, "Vzz_axis": "along c", "contact_hyperfine_field_T": null}, "Sb2": {"isomer_shift_mm_per_s": 0.3, "quadrupole_coupling_mm_per_s": -16.95, "Vzz_1e21_V_per_m2": 38.7, "asymmetry": 0.12, "Vzz_axis": "towards a neighbouring Sb", "contact_hyperfine_field_T": null}}, "mean_isomer_shift_mm_per_s": -0.32}, "structure": {"cell": {"a": 6.221, "b": 6.096, "c": 17.869}, "sites": [["Np", "8f", 0, 0.1406, 0.1101], ["Sb", "8e", 0.25, 0.3778, 0.25], ["Sb", "8f", 0, 0.139, 0.4354]], "relaxed_in": "r²SCAN+rVV10", "starting_structure": "a calculated one from the Materials Project"}, "ground_state": {"method": "r²SCAN+rVV10", "program": "dft", "energy_above_hull_meV_per_atom": 0, "magnetic_order": "antiferromagnetic"}, "notes_on_the_results": {"notes": ["At Sb1 the calculation gives a contact hyperfine field of size 0.1 to 1.3 T.", "At Sb2 the calculation gives a contact hyperfine field of size 18.3 T.", "By Löwdin's projections, Sb1's valence shell holds 1.61 s and 3.27 p electrons, of which the p orbital along the axis of Vzz holds 1.32 electrons, and the two across it 0.97 each on average; Sb2's valence shell holds 1.53 s and 3.49 p electrons, of which the p orbital along the axis of Vzz holds 0.92 electrons, and the two across it 1.28 each on average. These counts move charge from anions to cations, so they compare only between sites with like neighbours, and to about 0.03 electron. In our tests such counts followed large changes of a gradient, but not always those of about 10%. In a few test crystals an s electron was worth about −19 mm/s of shift, and a p electron +1.", "The remaining notes are on the crystal's structure and ground state.", "A distortion to a lower symmetry shifts atoms by up to 0.03 Å, which is averaged out in the structure that is given."]}, "run_times": {"this_property": ["r²SCAN+rVV10 single point with electric field gradients, with its SCF unconverged (24 atoms, 288 k-points, spin-polarised): 45 min on 32 vCPUs (AMD EPYC).", "r²SCAN+rVV10 single point with electric field gradients, 2 runs (24 atoms, spin-polarised): 46 min (128 k-points) and 98 min (288 k-points) on 32 vCPUs.", "r²SCAN+rVV10 single point (24 atoms, 128 k-points, spin-polarised): 46 min on 32 vCPUs (Intel Xeon).", "Together these used 126 vCPU-hours."]}}